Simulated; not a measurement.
{"material": "amorphous SiO₂/largely crystalline HfO₂ with an oxide layer of 75% Po and 25% Dy", "family": "dipole layers between amorphous silica and largely crystalline hafnia", "design": {"dopant": "Dy", "codopant": "Po", "share": 75}, "added_cations_1e14_per_cm2": {"Dy": 1.81, "Po": 5.44}, "method": "Learned potentials made this structure. NEP89 quenched the two films, and PET-MAD relaxed them, and then, with every mass set to 25 u, melted the middle of the stack at 5000 K, held it at 3200 K for 4.5 ps, cooled it to 1400 K in 9 ps and then to 100 K, and relaxed it. r²SCAN in our DFT code at 500 eV (PAW, Γ point, dipole correction) then relaxed it for up to 12 steps, towards 0.12 eV/Å. Atoms tagged 0 stayed where the potentials put them, and those tagged 2 moved as one body. The undoped stacks' and crystalline oxides' values were calculated beforehand in our DFT code, with the same PAW files. A threshold shift is the vacuum step of a blank, which is the same stack with a layer of HfO₂, less this stack's. The learned potential is poor for open 4f shells, so it melted Y in place of Dy, and only the DFT relaxation tells the two apart. There Dy is trivalent, with its 4f electrons held in the core, so their levels are left out of the gap.", "check_against_measurements": "This method missed its check: for six elements, differences between mean shifts were 0.32 V off, where 0.25 was allowed and predicting no change gives 0.44. That supports a large change's direction, and not its size. The other quantities are unchecked. Measured with Dy alone, in other stacks: about −0.25 V from a 1 nm cap, of which an unknown share reached the interface (Van Elshocht et al., Journal of Vacuum Science and Technology B 27, 209, 2009). No measured shift was compared for Po.", "limits": "There is no silicon channel, gate metal or fixed charge, and the layer was put at the interface by hand. The potentials have no explicit long-range electrostatics. PET-MAD's energies favour large dipoles more than r²SCAN's do, so it probably exaggerates differences between layers. The slab's free faces can set its gap. The melt's height is fixed by an assumed volume for each oxide, which the added thickness mostly repeats.", "note": "This is one small glass. Its step scatters from glass to glass by 0.6 to 1.2 V, depending on the layer, so only the mean of many is a prediction. A state's shares are as our DFT code divides it among the atoms, and another division would give other shares.", "caution": "Some of these results are doubtful; see the notes after them.", "zero_of_the_shifts": "The blank only adds HfO₂ to HfO₂, which should shift nothing, yet its vacuum step lies 0.26 ± 0.05 V from that of the stack with no layer, for an unknown cause. So the zero of these shifts is unsure by about that much, and those from the blank were mostly more negative than the measured ones.", "threshold_shift_of_all_cells_V": {"mean": -0.756, "standard_error": 0.068, "cells": 127, "mean_from_the_stack_with_no_layer": -0.495}, "r2SCAN": {"vacuum_step_hafnia_less_silica_eV": -0.187, "slab_gap_eV": 3.191, "highest_filled_state_shares": {"O": 0.94, "Si": 0.0, "Hf": 0.04, "Po": 0.01, "Dy": 0.0}, "lowest_empty_state_shares": {"O": 0.49, "Si": 0.01, "Hf": 0.02, "Po": 0.48, "Dy": 0.01}, "threshold_shift_V": -1.306, "largest_force_left_eV_per_angstrom": 0.661, "dopants": {"Dy": {"effective_coordination_number": 6.2, "oxygen_bond_angstrom": 2.274, "share_of_its_oxygens_on_Si": 0.0, "share_of_its_oxygens_on_Hf": 0.91}, "Po": {"effective_coordination_number": 3.97, "oxygen_bond_angstrom": 2.092, "share_of_its_oxygens_on_Si": 0.18, "share_of_its_oxygens_on_Hf": 0.64}}, "Si_O_Si_bridges": 45, "oxygens_on_one_Si": 6, "O_O_bonds": 0}, "HSE06_on_that_structure": {"vacuum_step_hafnia_less_silica_eV": -0.22, "slab_gap_eV": 4.034}, "structure_from_the_learned_potentials": {"cell_angstrom": [10.5, 10.5, 30.0], "elements": "O Si Si O O Si Si O O Si O O Si O O O O O Si O O O O O O O O O Si O O Si O O O Si Si O O O Si O O O Si O O Si O O Si Si Si O Si O O O O Si O O Si Si Si O Si Si O O O O Hf Hf O Hf Hf O O O Hf Hf O O O O O O O O O O Hf O O O Hf Hf Hf O O O O O O Hf O Hf O O O O O O O O O Hf Hf Hf O O O Hf O O O Hf O O Hf Hf Hf O O Hf O O Hf O O Hf O Hf O O O Po Po Po Dy O O O O Po Po O Dy O Po O O O O O O", "tags": "10001011111010010011000010101010111011110000100001011100011010100010011012111211221212221212222112122111222112121122222121111112121121222211112211111111111111111111111", "positions_angstrom": [[0.056, 10.423, 10.369], [2.773, 7.508, 6.322], [5.548, 6.995, 7.126], [3.584, 1.217, 8.068], [2.856, 1.939, 10.554], [3.217, 6.475, 8.833], [0.05, 4.814, 10.747], [2.033, 9.318, 14.728], [4.22, 10.228, 10.345], [4.59, 9.915, 11.923], [8.317, 2.502, 9.435], [2.497, 7.604, 7.922], [2.171, 0.183, 13.864], [8.548, 8.969, 6.164], [0.393, 4.509, 6.901], [4.492, 9.696, 18.865], [6.854, 7.806, 7.638], [10.115, 5.268, 9.264], [3.966, 1.178, 9.659], [4.541, 8.34, 12.206], [9.142, 8.653, 8.735], [6.147, 5.694, 6.365], [2.276, 0.732, 5.935], [8.913, 0.657, 7.702], [1.348, 3.891, 10.752], [10.33, 0.14, 5.557], [0.945, 8.56, 12.083], [8.212, 4.478, 7.608], [0.034, 9.938, 11.943], [4.796, 1.503, 5.785], [9.283, 4.039, 11.429], [2.027, 4.667, 6.855], [2.76, 6.79, 10.406], [6.162, 10.385, 12.214], [5.335, 2.029, 9.958], [0.05, 9.358, 9.155], [5.442, 3.642, 9.804], [3.95, 6.337, 13.799], [3.479, 0.119, 12.874], [8.274, 0.374, 16.606], [6.69, 4.342, 7.066], [7.545, 0.778, 5.441], [4.416, 7.71, 6.17], [2.776, 3.269, 6.445], [7.612, 0.261, 11.59], [5.593, 3.934, 8.208], [2.401, 5.958, 5.887], [9.656, 5.201, 7.717], [9.346, 6.672, 7.106], [10.308, 2.566, 16.995], [8.824, 0.057, 6.17], [2.844, 3.452, 11.169], [1.322, 7.375, 10.987], [0.742, 8.013, 9.662], [1.202, 10.078, 6.262], [2.55, 5.073, 8.343], [4.798, 6.534, 8.487], [0.426, 6.149, 11.575], [4.076, 4.267, 10.396], [6.364, 1.635, 6.198], [8.894, 9.934, 12.237], [6.475, 1.238, 7.78], [8.052, 3.125, 10.913], [3.366, 1.736, 6.552], [7.773, 1.135, 8.764], [0.888, 9.844, 7.853], [4.989, 7.57, 13.585], [8.456, 7.984, 7.43], [6.737, 3.186, 5.953], [8.43, 4.627, 18.828], [7.541, 0.086, 9.976], [1.851, 8.677, 5.669], [8.385, 3.332, 20.344], [4.65, 2.191, 24.133], [6.462, 5.295, 15.564], [1.223, 3.513, 20.473], [2.727, 6.212, 18.389], [2.898, 1.043, 24.557], [2.614, 7.475, 19.898], [9.893, 4.927, 15.275], [2.896, 10.109, 23.03], [6.402, 10.107, 23.028], [2.265, 1.487, 14.796], [4.649, 3.444, 22.551], [6.378, 4.298, 20.657], [6.401, 8.734, 24.498], [9.9, 8.733, 24.509], [8.16, 8.696, 22.546], [4.71, 7.248, 18.355], [2.897, 6.295, 24.558], [6.404, 9.66, 20.807], [4.649, 0.72, 22.742], [9.897, 4.854, 23.034], [8.149, 5.972, 22.738], [6.4, 1.042, 24.556], [2.808, 7.496, 16.721], [8.239, 8.512, 20.392], [4.649, 7.442, 24.13], [3.725, 2.041, 16.067], [1.141, 8.696, 22.546], [8.152, 3.446, 22.549], [9.846, 9.846, 20.977], [8.407, 9.721, 18.852], [7.869, 1.864, 19.226], [1.148, 0.723, 22.741], [2.896, 4.855, 23.036], [4.648, 5.969, 22.743], [4.426, 3.405, 20.402], [2.794, 2.351, 17.779], [6.401, 3.484, 24.504], [2.975, 9.81, 20.943], [8.151, 0.723, 22.738], [10.099, 7.446, 20.298], [9.948, 4.748, 20.911], [1.148, 3.445, 22.554], [2.895, 8.735, 24.498], [6.399, 6.294, 24.557], [8.151, 2.19, 24.132], [6.399, 4.856, 23.033], [9.956, 5.916, 19.016], [4.65, 8.694, 22.546], [6.38, 9.101, 17.05], [4.308, 4.79, 18.86], [4.42, 8.816, 16.746], [1.252, 10.326, 18.987], [10.198, 2.301, 20.082], [8.623, 7.489, 15.438], [8.151, 7.442, 24.129], [1.27, 4.835, 18.957], [9.895, 3.482, 24.508], [1.119, 8.927, 20.427], [3.095, 0.778, 18.946], [1.146, 7.443, 24.131], [2.908, 4.675, 21.021], [9.896, 6.29, 24.558], [9.899, 10.104, 23.032], [9.899, 1.039, 24.559], [1.147, 5.97, 22.742], [4.63, 8.47, 20.373], [2.676, 2.15, 20.464], [3.554, 0.081, 16.828], [8.334, 8.767, 16.98], [2.899, 3.484, 24.509], [1.148, 2.189, 24.136], [3.096, 3.634, 12.739], [4.898, 8.585, 14.839], [10.368, 9.239, 16.689], [0.937, 7.818, 15.751], [10.19, 2.973, 15.093], [4.718, 4.372, 13.94], [9.821, 0.947, 18.354], [6.522, 7.072, 13.324], [5.158, 2.187, 14.377], [6.718, 4.058, 10.742], [6.374, 7.133, 20.38], [6.283, 5.801, 18.777], [6.886, 1.158, 15.1], [5.776, 1.601, 16.738], [6.444, 0.439, 18.574], [0.785, 0.432, 12.964], [7.927, 5.902, 14.39], [0.691, 6.769, 17.651], [3.653, 4.062, 15.584], [8.272, 7.236, 18.468], [8.11, 2.773, 14.846], [7.868, 1.858, 11.918], [4.944, 1.733, 19.504]]}, "structure_after_r2SCAN": {"cell_angstrom": [10.5, 10.5, 30.0], "elements": "O Si Si O O Si Si O O Si O O Si O O O O O Si O O O O O O O O O Si O O Si O O O Si Si O O O Si O O O Si O O Si O O Si Si Si O Si O O O O Si O O Si Si Si O Si Si O O O O Hf Hf O Hf Hf O O O Hf Hf O O O O O O O O O O Hf O O O Hf Hf Hf O O O O O O Hf O Hf O O O O O O O O O Hf Hf Hf O O O Hf O O O Hf O O Hf Hf Hf O O Hf O O Hf O O Hf O Hf O O O Po Po Po Dy O O O O Po Po O Dy O Po O O O O O O", "tags": "10001011111010010011000010101010111011110000100001011100011010100010011012111211221212221212222112122111222112121122222121111112121121222211112211111111111111111111111", "positions_angstrom": [[0.126, 10.412, 10.378], [2.773, 7.508, 6.322], [5.548, 6.995, 7.126], [3.584, 1.217, 8.068], [2.863, 1.844, 10.533], [3.217, 6.475, 8.833], [0.046, 4.779, 10.723], [2.434, 9.24, 14.555], [4.339, 10.167, 10.234], [4.726, 9.816, 11.804], [8.314, 2.508, 9.424], [2.497, 7.604, 7.922], [2.409, 0.151, 13.792], [8.548, 8.969, 6.164], [0.393, 4.509, 6.901], [4.989, 9.43, 18.473], [6.854, 7.806, 7.638], [10.115, 5.268, 9.264], [4.005, 1.13, 9.635], [4.704, 8.222, 11.956], [9.142, 8.653, 8.735], [6.147, 5.694, 6.365], [2.276, 0.732, 5.935], [8.913, 0.657, 7.702], [1.289, 3.782, 10.612], [10.33, 0.14, 5.557], [0.966, 8.512, 12.091], [8.212, 4.478, 7.608], [0.134, 9.939, 11.959], [4.796, 1.503, 5.785], [9.269, 4.041, 11.429], [2.027, 4.667, 6.855], [2.761, 6.77, 10.397], [6.267, 10.304, 12.166], [5.35, 2.01, 9.95], [0.05, 9.358, 9.155], [5.428, 3.623, 9.802], [3.682, 6.392, 13.609], [3.656, 0.1, 12.722], [8.68, 0.27, 16.068], [6.69, 4.342, 7.066], [7.545, 0.778, 5.441], [4.416, 7.71, 6.17], [2.776, 3.269, 6.445], [7.697, 0.246, 11.576], [5.593, 3.934, 8.208], [2.401, 5.958, 5.887], [9.656, 5.201, 7.717], [9.346, 6.672, 7.106], [10.646, 2.449, 16.709], [8.824, 0.057, 6.17], [2.769, 3.362, 11.098], [1.324, 7.34, 10.979], [0.721, 7.994, 9.67], [1.202, 10.078, 6.262], [2.55, 5.073, 8.343], [4.798, 6.534, 8.487], [0.476, 6.08, 11.578], [4.044, 4.193, 10.423], [6.364, 1.635, 6.198], [8.995, 9.986, 12.258], [6.475, 1.238, 7.78], [8.04, 3.127, 10.899], [3.366, 1.736, 6.552], [7.773, 1.135, 8.764], [0.888, 9.844, 7.853], [4.981, 7.366, 13.337], [8.456, 7.984, 7.43], [6.737, 3.186, 5.953], [8.903, 4.368, 18.315], [7.614, 0.074, 9.965], [1.851, 8.677, 5.669], [8.91, 3.095, 19.875], [5.192, 1.906, 23.612], [6.793, 5.463, 15.854], [1.828, 3.17, 19.893], [3.299, 5.879, 17.871], [3.441, 0.758, 24.036], [3.188, 7.155, 19.395], [10.046, 4.941, 15.177], [3.439, 9.823, 22.509], [6.944, 9.822, 22.507], [2.504, 1.443, 14.745], [5.192, 3.159, 22.03], [6.937, 3.984, 20.246], [6.944, 8.449, 23.977], [10.442, 8.448, 23.988], [8.703, 8.411, 22.026], [5.276, 7.016, 17.835], [3.44, 6.01, 24.037], [6.934, 9.447, 20.302], [5.192, 0.434, 22.221], [10.439, 4.568, 22.513], [8.691, 5.687, 22.217], [6.943, 0.757, 24.035], [3.302, 7.322, 16.298], [8.721, 8.24, 19.898], [5.191, 7.156, 23.609], [3.94, 2.009, 16.071], [1.684, 8.41, 22.026], [8.694, 3.161, 22.028], [10.379, 9.552, 20.427], [8.872, 9.451, 18.329], [8.431, 1.574, 18.807], [1.691, 0.438, 22.22], [3.438, 4.57, 22.515], [5.19, 5.684, 22.222], [5.024, 3.218, 19.921], [2.934, 2.148, 17.793], [6.943, 3.198, 23.983], [3.466, 9.514, 20.442], [8.694, 0.437, 22.217], [10.538, 7.137, 19.758], [10.517, 4.455, 20.355], [1.691, 3.159, 22.033], [3.438, 8.45, 23.977], [6.942, 6.009, 24.036], [8.694, 1.904, 23.611], [6.942, 4.571, 22.512], [10.472, 5.617, 18.471], [5.193, 8.409, 22.026], [6.79, 9.076, 16.554], [4.889, 4.494, 18.262], [4.836, 8.702, 16.425], [1.776, 9.946, 18.506], [10.75, 2.005, 19.628], [8.74, 7.432, 14.775], [8.693, 7.156, 23.608], [1.777, 4.593, 18.41], [10.437, 3.196, 23.987], [1.622, 8.541, 19.931], [3.571, 0.469, 18.839], [1.688, 7.157, 23.61], [3.45, 4.426, 20.456], [10.438, 6.005, 24.038], [10.442, 9.818, 22.511], [10.442, 0.753, 24.038], [1.689, 5.685, 22.222], [5.212, 8.105, 19.897], [3.286, 1.831, 20.319], [4.073, 0.052, 16.542], [8.734, 8.615, 16.428], [3.442, 3.199, 23.988], [1.691, 1.904, 23.615], [2.857, 3.572, 12.695], [5.248, 8.462, 14.493], [10.733, 8.971, 16.17], [1.444, 7.582, 15.333], [10.41, 3.0, 14.897], [4.429, 4.346, 13.841], [10.361, 0.637, 17.987], [6.285, 6.362, 13.155], [5.224, 2.373, 14.326], [6.702, 4.047, 10.735], [6.975, 6.943, 19.839], [6.931, 5.589, 18.08], [7.116, 1.218, 14.933], [6.18, 1.722, 16.602], [6.924, 0.216, 18.237], [0.96, 0.394, 12.958], [8.006, 5.678, 14.31], [1.22, 6.601, 17.207], [3.489, 4.126, 15.582], [8.727, 6.96, 17.785], [8.336, 2.888, 14.706], [7.881, 1.853, 11.897], [5.419, 1.484, 19.097]]}, "notes_on_the_results": {"known_limit": "Where our DFT code holds a lanthanide's 4f shell in the core, it uses pslibrary's PAW files with an added f projector. That projector was set by agreement with VASP, so a repeat in VASP isn't wholly independent. "}, "run_times": ["melt and quench of 2 cells with the learned potential PET-MAD, 64 runs (167 atoms): 2,096 to 4,806 s each on 4 vCPUs (AMD EPYC, Intel Xeon).", "r²SCAN relaxation in our DFT code, 128 runs (167 atoms): 538 to 2,374 s each on 16 vCPUs (AMD EPYC, Intel Xeon).", "HSE06 single point in our DFT code, 4 runs (167 atoms): 766 to 1,958 s each on 16 vCPUs (AMD EPYC, Intel Xeon)."]}